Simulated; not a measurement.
{"formula": "SrCuPuO5", "space_group": "C2/c", "property": "band gap", "method": {"name": "HSE06, without phonons or spin–orbit coupling", "program": "dft", "known_error": "We have no test on such magnets, and in our tests on four magnetic dioxides of actinides HSE06 missed the measured gap by 0.3 eV on average."}, "notes": ["The least direct gap is taken within one spin.", "HSE06's band edges were sought on its k-mesh, at points where the ground state's bands lie at or near their edges, and where its own levels pointed to a narrower gap. So a place that symmetry doesn't fix is usually taken from those bands, and is only rough.", "HSE06 can hold up moments and open a false gap in a compound of more than divalent copper that is really a metal.", "HSE06 with spin–orbit coupling isn't set up here for magnets.", "Spin–orbit coupling, which is left out, splits a partly filled f shell, and may change this gap markedly.", "Coordinates of k are in the reciprocal axes of the conventional cell.", "The remaining notes are on the crystal's structure and ground state.", "A partly filled 5f shell has several states in r²SCAN, and a calculation can end in one that is up to 0.1 eV per atom above the lowest, with another gap and another ranking of the magnetic orders.", "r²SCAN puts the filled 5f levels of plutonium too high and the empty ones too low, which can close a gap, and then makes its magnetic order unreliable.", "Without a U, r²SCAN can turn an insulating oxide or halide with moments into a metal.", "r²SCAN can give a metal moments that are too large, or that the real one lacks, and can choose the wrong order."], "caution": "The crystal's structure or ground state is in some doubt; see the notes after the results.", "structure": {"cell": {"a": 7.239, "b": 9.231, "c": 7.964, "beta": 115.94}, "sites": [["Sr", "4e", 0, 0.0785, 0.25], ["Cu", "4e", 0, 0.4678, 0.25], ["Pu", "4c", 0.25, 0.25, 0], ["O", "4e", 0, 0.8135, 0.25], ["O", "8f", 0.0657, 0.3072, 0.1039], ["O", "8f", 0.2371, 0.0397, 0.0832]], "relaxed_in": "r²SCAN", "starting_structure": "a calculated one from the Alexandria database"}, "values": {"band_gap_eV": 1.69, "gap_type": "indirect, but nearly direct", "valence_top_at": "near k = (0, 0.67, 0)", "conduction_bottom_at": "Γ", "least_direct_gap_eV": 1.71, "least_direct_gap_at": "Γ", "band_gap_with_spin_orbit_eV": null}, "ground_state": {"method": "r²SCAN", "program": "dft", "energy_above_hull_meV_per_atom": 132, "band_gap_eV": 0.0, "band_gap_with_spin_orbit_eV": 0.0, "magnetic_order": "ferrimagnetic"}, "notes_on_the_results": {"notes": ["Both edges belong to the majority spin.", "The structure was relaxed as a metal's, since r²SCAN leaves it no gap.", "The remaining notes are on the crystal's structure and ground state.", "The ground state's moments on plutonium are the spins alone, without the orbital moments that spin–orbit coupling brings. The real moments on plutonium, and their order, may be quite different, or they may vanish."]}, "run_times": {"this_property": ["HSE06 single point with band energies, 2 runs (16 atoms, 63 k-points, bands at 11 k-points, spin-polarised): 15 to 24 min each on 16 vCPUs (Intel Xeon).", "PBEsol+U single point, 2 runs (16 atoms, 12 k-points, spin-polarised): 21 to 27 s each on 4 vCPUs (Intel Xeon).", "PBEsol+U search for the lowest filling of the orbitals (16 atoms, 12 k-points, spin-polarised, light settings): 99 s on 4 vCPUs (Intel Xeon).", "Together these used 11 vCPU-hours."]}}